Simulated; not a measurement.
{"formula": "Li4Ta3NbO12", "space_group": "R3", "property": "point defect", "of": {"defect": "F on O's site", "site": ["O", "9b", 0.0459, 0.7025, 0.3567]}, "method": {"name": "HSE06 supercell at one k-point, with the atoms held where r²SCAN left them after a search in PBEsol, and corrected for its size", "program": "VASP 6.6.1, with our DFT code for the band gap and the permittivities, and pydefect 0.10.1 for the correction", "known_error": "Twenty donors' levels were 0.13 eV from measured ones on average, but the eight deeper than 0.1 eV were 0.3 off and the worst 1.2."}, "notes": ["Only the nearest neighbours are listed, so longer bonds may be left out.", "In such a compound of Nb and Ta, HSE06's gap may be too wide as well as too narrow, and the levels' depths err with it.", "The remaining notes are on the crystal's structure and ground state.", "In a wide-gap oxide of Ti, V, Nb, Ta, Mo or W, the gap in r²SCAN is typically 0 to 15% below the measured edge of absorption, by our tests."], "caution": "Some of these results are doubtful; see the notes after them.", "values": {"host_band_gap_eV": 5.18, "stable_charges": null, "transition_levels": [{"charges": "+1/0", "above_valence_band_eV": null, "below_conduction_band_eV": null}]}, "structure": {"cell": {"a": 5.136, "c": 27.638}, "sites": [["Li", "3a", 0, 0, 0], ["Li", "3a", 0, 0, 0.2489], ["Li", "3a", 0, 0, 0.4987], ["Li", "3a", 0, 0, 0.7482], ["Ta", "3a", 0, 0, 0.1405], ["Ta", "3a", 0, 0, 0.3905], ["Ta", "3a", 0, 0, 0.8904], ["Nb", "3a", 0, 0, 0.6402], ["O", "9b", 0.0459, 0.7025, 0.3567], ["O", "9b", 0.0469, 0.3439, 0.1067], ["O", "9b", 0.0469, 0.3436, 0.6066], ["O", "9b", 0.0471, 0.703, 0.8567]], "relaxed_in": "r²SCAN", "starting_structure": "an ordered model of a disordered alloy, made by putting other elements into a structure from the Materials Project or the Crystallography Open Database and relaxing it with the learned potential PET-OMat"}, "ground_state": {"method": "r²SCAN", "program": "our DFT code", "energy_above_hull_meV_per_atom": 1, "magnetic_order": "none"}, "notes_on_the_results": {"notes": ["Charges from +1 to −1 were calculated, in a supercell of 80 atoms whose images lie 10.3 Å apart. There, at one mean-value k-point, away from Γ, VASP relaxed ten defect structures with PBEsol, and then, with r²SCAN, the best at each charge that the defect held. A relaxation stops, often at its first step in the second functional, once it is predicted to gain under 4 meV more in the first or 8 meV in the second, and that gain is counted. One that runs out of steps may have up to 50 meV left. The size correction (after Kumagai and Oba) uses a static permittivity of 32 to 41 by axis. Of three sites it is on the one that is lowest at a charge of +1, by 0.00 and 0.06 eV in PBEsol. Its other charges were started only there, and on another site its levels may differ. Of the four sites that O has, only three were calculated.", "VASP then ran HSE06 on two of the defect's structures and on the perfect cell, with the atoms held. Those are the states that were stable in r²SCAN or might become so, and the hybrid hasn't tested any other charge. The valence-band top is the perfect cell's highest level, moved by r²SCAN's step from its k-point to the true top, and the gap of 5.2 eV is HSE06's by our DFT code. These values leave out spin–orbit coupling, which narrows the ground state's gap by 0.08 eV.", "The study in r²SCAN has these doubts. An electron traps itself beside it by 0.73 eV, and in the perfect crystal by 0.65 eV, so the defect hardly binds it, and the energy and levels at a charge of 0 aren't counted. The hybrid ran only on its structures, so a level beside a charge of 0 isn't settled here either.", "As the Fermi level rises through the gap, the defect's charge seems to go from +1 to 0. (+1/0) isn't settled, and came out 4.53 eV above the valence-band top and 0.65 eV below the conduction-band bottom. No negative state was found to be stable in the gap (but no starting structure put a second electron into the first one's distortion).", "Counting from the valence-band top, the study from r²SCAN's energies, in the same gap, has (+1/0) at 4.46 eV. That study's energy at a charge of 0 isn't plain r²SCAN's, whose self-interaction tends to spread a carrier. The trapped electron's energy is taken from its orbital, as calculated in the same structure without that carrier. Not all of that study's levels are settled.", "At a charge of +1, it has 2 Li at 2.04 to 2.39 Å, 1 Ta at 2.09 Å and 1 Nb at 2.28 Å, where O had 1 Ta at 1.90 Å, 2 Li at 2.03 to 2.25 Å and 1 Nb at 2.09 Å. At a charge of 0, with one unpaired electron and 79% of the atoms' spin on one Nb, it has 2 Li at 2.02 to 2.39 Å, 1 Ta at 2.11 Å and 1 Nb at 2.27 Å, where O had 1 Ta at 1.90 Å, 2 Li at 2.03 to 2.25 Å and 1 Nb at 2.09 Å.", "With self-interaction taken out, the study in r²SCAN traps an electron 0.73 eV from the conduction-band bottom, at a charge of 0. Methods can differ by half an eV or more on such a carrier, even on one structure."]}, "run_times": {"this_property": ["Our DFT code, r²SCAN single point (20 atoms, 49 k-points): 9 s on 4 vCPUs (AMD EPYC).", "Our DFT code, HSE06 single point with band energies (20 atoms, 32 k-points, bands at 4 k-points): 54 s on 16 vCPUs (AMD EPYC).", "Our DFT code, r²SCAN single point with band energies (20 atoms, 108 k-points, bands at 4 k-points): 15 s on 4 vCPUs (AMD EPYC).", "Our DFT code, r²SCAN DFPT Γ-point phonons, permittivity and Born charges with their ground state (20 atoms, 49 k-points, 49-point k-mesh for the density and further k-points of its own for the field's response): 32 s on 16 vCPUs (AMD EPYC).", "pydefect, finite-size charge corrections, 14 runs: 2 to 3 s each on 4 vCPUs, summing to 30 s.", "Its runs, timed or not, include those on the perfect crystal, and the semilocal search for the defect's structures."]}}